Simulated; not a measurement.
{"formula": "ScRuSi", "space_group": "P-62m", "property": "Raman spectrum", "method": {"name": "harmonic modes at Γ, from force constants by perturbation theory in r²SCAN", "program": "The DFT code, with our own scripts for the modes and their symmetries", "known_error": "In our tests on 8 metals, half of 23 measured Raman lines were met within 2.1%, but three were 13 to 15% off."}, "notes": ["Only a few kinds of bond are examined in naming a mode's motion, so it may also stretch others.", "The lines' areas aren't calculated.", "The k-points can move a metal's low modes far: in our tests a denser mesh raised one by half in one metal, and made a large imaginary one real in another."], "caution": "Some of these results are doubtful; see the notes after them.", "structure": {"cell": {"a": 6.894, "c": 3.357}, "sites": [["Sc", "3f", 0.4009, 0, 0], ["Ru", "3g", 0.7484, 0, 0.5], ["Si", "1a", 0, 0, 0], ["Si", "2d", "1/3", "2/3", 0.5]], "relaxed_in": "r²SCAN", "starting_structure": "a calculated one from the Materials Project"}, "values": {"lines_allowed_by_symmetry": 10, "strongest_line_cm-1": null, "strongest_line_percent_of_area": null, "strongest_line_efficiency_1e-9_per_cm_per_sr": null, "total_efficiency_1e-9_per_cm_per_sr": null, "lines": [{"frequency_cm-1": 149, "symmetry": "E′", "kinetic_energy_and_motion": "Sc 62%, Si 31%"}, {"frequency_cm-1": 179, "symmetry": "E″", "kinetic_energy_and_motion": "Ru 100%"}, {"frequency_cm-1": 204, "symmetry": "E′", "kinetic_energy_and_motion": "Ru 78%, Sc 16%"}, {"frequency_cm-1": 226, "symmetry": "E′", "kinetic_energy_and_motion": "Ru 50%, Sc 46%"}, {"frequency_cm-1": 230, "symmetry": "A1′", "kinetic_energy_and_motion": "Ru 100%"}, {"frequency_cm-1": 234, "symmetry": "A1′", "kinetic_energy_and_motion": "Sc 100%"}, {"frequency_cm-1": 241, "symmetry": "E″", "kinetic_energy_and_motion": "Sc 100%"}, {"frequency_cm-1": 353, "symmetry": "E′", "kinetic_energy_and_motion": "Si 96%; stretches Ru–Si"}, {"frequency_cm-1": 396, "symmetry": "E′", "kinetic_energy_and_motion": "Si 72%, Sc 24%; stretches Ru–Si"}, {"frequency_cm-1": 443, "symmetry": "E′", "kinetic_energy_and_motion": "Si 74%, Sc 25%; stretches Ru–Si"}], "optical_modes_by_where_symmetry_allows_them": {"Raman": "2A1′ + 2E″", "infrared": "3A2″", "Raman and infrared": "6E′", "neither Raman nor infrared": "A1″ + 2A2′"}}, "ground_state": {"method": "r²SCAN", "program": "dft", "energy_above_hull_meV_per_atom": 0, "magnetic_order": "none"}, "notes_on_the_results": {"notes": ["In r²SCAN the crystal has no gap, so any laser would be in resonance.", "A separate calculation of its harmonic spectrum, by frozen waves, found no imaginary mode at its own wavevectors.", "The remaining notes are on the crystal's structure and ground state.", "Learned potentials relaxed some other structures of this formula and put them higher, and DFT didn't calculate them, so one may still be lower."]}, "run_times": {"this_property": ["r²SCAN DFPT Γ-point phonons with their ground state (9 atoms, 735 k-points): 9.6 min on 16 vCPUs (AMD EPYC)."]}}